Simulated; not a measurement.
{"formula": "Ba3Au2Bi2", "space_group": "C2/m", "property": "relaxed structure and formation energy", "method": {"name": "r²SCAN+rVV10", "program": "dft"}, "notes": ["A learned potential took the relaxation's first steps, and DFT finished it. No distortion of lower symmetry was looked for, except any that an order of spins or orbitals brings, so the crystal may be unstable against one.", "The values with spin–orbit coupling rest on a further run, with no atom moved. All the others leave it out.", "The hull is built from a list of measured and predicted phases of these elements, in the same method. Most of those were relaxed by a learned potential and then loosely by DFT, which in a few left the potential's cell as it was.", "In our tests the cohesive energies of 22 transition metals missed by 0.4 eV per atom on average, and a compound carries its elements' errors in proportion.", "Without spin–orbit coupling, which lowers free atoms of Tl, Pb, Bi and Po, the cohesive energy is too high.", "The states at the Fermi level are averaged over about 0.1 eV.", "A label such as Ba1 counts that element's sites, in the structure's order.", "The formation energy is relative to bcc Ba, fcc Au and rhombohedral Bi.", "Our list of phases has no other structure of this formula, so none was compared."], "structure": {"cell": {"a": 12.293, "b": 4.967, "c": 8.559, "beta": 109.5}, "sites": [["Ba", "2a", 0, 0, 0], ["Ba", "4i", 0.1714, 0, 0.6571], ["Au", "4i", 0.3032, 0, 0.0564], ["Bi", "4i", 0.4611, 0, 0.6657]], "relaxed_in": "r²SCAN+rVV10", "before_relaxation": {"source": "a calculated one from the Alexandria database", "space_group": "C2/m", "cell": {"a": 12.478, "b": 5.034, "c": 8.754, "beta": 109.51}, "sites": [["Ba", "2a", 0, 0, 0], ["Ba", "4i", 0.1721, 0, 0.658], ["Au", "4i", 0.3049, 0, 0.0563], ["Bi", "4i", 0.462, 0, 0.6629]]}}, "values": {"formation_energy_eV_per_atom": -0.915, "energy_above_hull_meV_per_atom": 78, "cohesive_energy_eV_per_atom": 3.69, "band_gap_eV": 0.0, "states_at_fermi_level_per_eV_per_atom": 0.48, "unenhanced_sommerfeld_coefficient_mJ_per_K2_per_mol_of_atoms": 1.14, "density_g_per_cm3": 8.25, "volume_Å3_per_atom": 35.19, "magnetic_order": "none", "formation_energy_with_spin_orbit_eV_per_atom": -0.913, "band_gap_with_spin_orbit_eV": 0.0, "states_at_fermi_level_with_spin_orbit_per_eV_per_atom": 0.45, "dimensions_of_bonding": 3, "is_polar": false, "nearest_neighbours_Å": {"Au–Au": 2.82, "Au–Bi": 3.07, "Ba–Au": 3.26}, "neighbours": {"Ba1": "6 Au (2 at 3.60 and 4 at 3.61 Å), 4 Bi at 3.70 Å and 2 Ba at 4.14 Å", "Ba2": "3 Au (1 at 3.26 and 2 at 3.43 Å), 5 Bi (1 at 3.54, 2 at 3.60 and 2 at 3.67 Å) and 2 Ba at 4.14 and 4.17 Å", "Au": "2 Au at 2.82 Å, 1 Bi at 3.07 Å and 6 Ba at 3.26 to 3.61 Å", "Bi": "1 Au at 3.07 Å, 1 Bi at 3.28 Å and 7 Ba at 3.54 to 3.70 Å"}, "lowest_mixture_of_other_formulas": [{"formula": "Ba5AuBi3", "space_group": "P6_3/mcm", "share_of_atoms": 0.429, "formation_energy_eV_per_atom": -1.143, "structure_is_from": "our own calculations"}, {"formula": "BaAuBi", "space_group": "P6_3/mmc", "share_of_atoms": 0.429, "formation_energy_eV_per_atom": -0.918}, {"formula": "BaAu2", "space_group": "P6/mmm", "share_of_atoms": 0.143, "formation_energy_eV_per_atom": -0.771, "structure_is_from": "the Materials Project"}], "energy_above_that_mixture_meV_per_atom": 78}, "notes_on_the_results": {"notes": ["No lower state came from starting with parallel or opposed spins."], "on_the_method": {"known_error": "On compounds with a large volume per atom in our tests, it missed measured formation enthalpies by 0.06 eV per atom and volumes by 1.7% on average. Its competing phases and elements may have used any of our builds. Put on one zero, their energies agreed within 0.13 meV per atom in nine of ten, but about one magnetic run in fifty ended in another state."}}, "run_times": {"relaxation_and_ground_state": ["The learned potential PET-MAD, first guess at the structure, which DFT may not use (7 atoms): 12 s on 4 vCPUs (AMD EPYC).", "r²SCAN+rVV10 single point, 5 runs (7 atoms): from 12 s (144 k-points, light settings) to 14 s (162 k-points, light settings) on 4 vCPUs (AMD EPYC), summing to 65 s.", "r²SCAN+rVV10 single point, 7 runs (spin-polarised, light settings): from 7 s (7 atoms, 144 k-points) to 26 s (14 atoms, 72 k-points) on 16 vCPUs (AMD EPYC), summing to 1.7 min.", "r²SCAN+rVV10 relaxation, 2 runs (7 atoms): 17 s (192 k-points, 7 steps) and 21 s (400 k-points, 6 steps) on 16 vCPUs (AMD EPYC).", "r²SCAN+rVV10 single point with band energies (7 atoms, 192 k-points, bands at 282 k-points): 22 s on 16 vCPUs (AMD EPYC).", "r²SCAN+rVV10 single point with density of states (7 atoms, 100 k-points, 800-point k-mesh for the density of states): 14 s on 16 vCPUs (AMD EPYC).", "r²SCAN+rVV10+SOC single point with density of states (7 atoms, 100 k-points, 800-point k-mesh for the density of states): 35 s on 16 vCPUs (AMD EPYC).", "Together these used 62 vCPU-minutes."]}}